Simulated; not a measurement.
{"formula": "Er2Ru2O7", "space_group": "Fd-3m", "property": "orbital make-up of the electronic states", "method": {"name": "r²SCAN, with Löwdin's projections of the states", "program": "our DFT code", "known_error": "In our tests on 61 crystals, our DFT code and VASP agreed within 0.05 eV on a centre and 1 point on a share nine times in ten, but another choice of orbitals often changes a share by 10 to 60% of itself, and typically moves a centre by 0.1 eV, or by 0.3 for an early metal's d and 0.7 for a metal's p."}, "notes": ["Our DFT code projects the states on free atoms' orbitals, made orthogonal by Löwdin's method, and our own script averages over energy, so counts and shares are approximate.", "A shell's centre is the mean energy of the middle 80% of its filled states, over all its element's atoms, and its marks are the means around their 10% and 90% points. Its count includes its share of the bonds, so a formally empty shell has one too.", "What a shell has below the lowest energy that is counted, as in the 2s bands of N, O and F, is left out, so its count can be short.", "Energies are from the valence-band top, and states are counted down to −12 eV. A shell may have gaps between its marks, so its centre is a mean and needn't be a level. Weight in a distant band can pull a mark far out, and the centre too.", "The shares of the highest filled and the lowest empty state are means over any states that are degenerate with them. Those within 0.3 eV can differ, since a flatter band nearby can outweigh that state.", "The rest of the states lies in shells that aren't named, such as most elements' outer s, or in no orbital, as between the atoms. Most metals' empty p shells aren't projected on, so their neighbours' counts and shares take in part of that weight.", "The d shell of Er is wide enough to take in part of the neighbours' states, so its weight in the filled states can be too high.", "The remaining notes are on the crystal's structure and ground state.", "Er is calculated as trivalent, with its 4f electrons held in the core, so their moment and levels are left out. Its PAW file is pslibrary's, regenerated with an added f projector that was set by agreement with VASP.", "r²SCAN can choose the wrong magnetic order, or give one to a crystal that really has none."], "caution": "The crystal's structure or ground state is in some doubt; see the notes after the results.", "structure": {"origin_choice": 2, "cell": {"a": 10.08}, "sites": [["Er", "16c", 0, 0, 0], ["Ru", "16d", 0.5, 0.5, 0.5], ["O", "8a", 0.125, 0.125, 0.125], ["O", "48f", 0.4118, 0.125, 0.125]], "relaxed_in": "r²SCAN", "starting_structure": "a measured one from the Crystallography Open Database"}, "values": {"filled_shells": {"Er 5d": {"electrons_per_atom": 1.1, "centre_eV": -4.77, "lower_mark_eV": -6.7, "upper_mark_eV": -2.5}, "Ru 4d": {"electrons_per_atom": 5.8, "centre_eV": -3.63, "lower_mark_eV": -7.2, "upper_mark_eV": -0.5}, "O 2p": {"electrons_per_atom": 4.9, "centre_eV": -4.34, "lower_mark_eV": -6.8, "upper_mark_eV": -2.2}}, "shares_within_0.3_eV_of_the_valence_band_top_percent": {"Ru 4d": 76, "O 2p": 20, "Er 5d": 1, "the rest": 3}, "shares_within_0.3_eV_of_the_conduction_band_bottom_percent": {"Ru 4d": 79, "O 2p": 17, "Er 5d": 2, "the rest": 3}, "shares_of_the_highest_filled_state_percent": {"Ru 4d": 76, "O 2p": 21, "Er 5d": 1, "the rest": 3}, "shares_of_the_lowest_empty_state_percent": {"Ru 4d": 81, "O 2p": 14, "Er 5d": 1, "the rest": 3}}, "ground_state": {"method": "r²SCAN", "program": "our DFT code", "energy_above_hull_meV_per_atom": 0, "magnetic_order_without_4f_moments": "antiferromagnetic", "kind_of_order_is_decided_in_this_method": false}, "notes_on_the_results": {"notes": ["The remaining notes are on the crystal's structure and ground state.", "The magnetic order is undecided, since the states that were compared may fill their orbitals differently.", "In its magnetic order, a distortion shifts atoms by up to 0.02 Å, which is averaged out in the structure that is given.", "Without a U, the gap in r²SCAN of a compound with moments on an open d shell can be several times too narrow.", "The ground state leaves out spin–orbit coupling, which is strong on Ru, and can change or remove the moments, and with them the order and any gap."]}, "run_times": {"this_property": ["Our DFT code, r²SCAN single point with density of states (44 atoms, 48 k-points, 384-point k-mesh for the density of states, spin-polarised): 4.9 min on 16 vCPUs (AMD EPYC)."]}}